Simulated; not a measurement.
{"formula": "RbNaAu2Se2", "space_group": "Amm2", "property": "electric field gradients and quadrupole couplings", "method": {"name": "r²SCAN+rVV10", "program": "dft", "known_error": "These runs use's own PAW data, which differ from the ground state's."}, "notes": ["The gradients are for atoms at rest. Vzz is the tensor's principal value of largest size. A coupling is the size of eQVzz/h, for the isotope's tabulated quadrupole moment Q (Stone, IAEA, INDC(NDS)-0833, 2021). A site's number counts its element's sites in the structure's order.", "Spin–orbit coupling is left out, which can move the gradients at and beside Au. In our tests it moved some heavy elements' by next to nothing, and Bi's in Bi₂Se₃ by over half.", "The remaining notes are on the crystal's structure and ground state.", "The gap in r²SCAN+rVV10 is typically 20 to 30% too narrow, by our tests.", "With spin–orbit coupling a gap in r²SCAN+rVV10 is usually too narrow, so it needn't be nearer the real one than the gap without."], "structure": {"cell": {"a": 6.272, "b": 6.328, "c": 8.655}, "sites": [["Rb", "2a", 0, 0, 0], ["Na", "2b", 0.5, 0, 0.32], ["Au", "4c", 0.2417, 0, 0.6163], ["Se", "2a", 0, 0, 0.3923], ["Se", "2b", 0.5, 0, 0.8252]], "relaxed_in": "r²SCAN+rVV10", "starting_structure": "a calculated one from the Open Quantum Materials Database"}, "values": {"sites": {"Rb": {"Vzz_1e21_V_per_m2": -6.35, "asymmetry": 0.54, "isotope": "87Rb", "quadrupole_coupling_size_MHz": 20.5, "highest_NQR_line_MHz": 10.7}, "Na": {"Vzz_1e21_V_per_m2": -0.67, "asymmetry": 0.79, "isotope": "23Na", "quadrupole_coupling_size_MHz": 1.67, "highest_NQR_line_MHz": 0.92}, "Au": {"Vzz_1e21_V_per_m2": -45.6, "asymmetry": 0.04, "Vzz_axis": "towards a neighbouring Se", "isotope": "197Au", "quadrupole_coupling_size_MHz": 604, "highest_NQR_line_MHz": 302}, "Se1": {"Vzz_1e21_V_per_m2": -31.6, "asymmetry": 0.19}, "Se2": {"Vzz_1e21_V_per_m2": -21.2, "asymmetry": 0.16}}}, "ground_state": {"method": "r²SCAN+rVV10", "program": "dft", "energy_above_hull_meV_per_atom": 50, "magnetic_order": "none"}, "notes_on_the_results": {"notes": ["Among the atoms of Au, Vzz lies along 2 different directions.", "By Löwdin's projections in the DFT code, Au's d orbitals hold 9.74 electrons, and dxy + dx²−y² − (dxz + dyz)/2 − dz² is +0.21, with z along the axis of Vzz. These counts move charge from anions to cations, so they compare only between sites with like neighbours, and to about 0.03 electron. A positive imbalance makes Vzz more positive, but uneven p orbitals, which aren't counted, often outweigh it.", "The gradient at Au is less sure than the known error says. Those of linear gold(I) were 11 to 38% too small, and those of square-planar gold(III) up to 1.9 mm/s off, most of all where the measured one is near zero."]}, "run_times": {"this_property": ["r²SCAN+rVV10 single point with electric field gradients (6 atoms, 216 k-points): 16 s on 4 vCPUs (Intel Xeon).", "r²SCAN+rVV10 single point (6 atoms, 216 k-points): 41 s on 4 vCPUs (Intel Xeon).", "Together these used 3.8 vCPU-minutes."]}}